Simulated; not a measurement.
{"formula": "In4Te3", "space_group": "Pnnm", "property": "the gap and the moments in a hybrid functional", "method": {"name": "a hybrid functional, starting from the crystal as relaxed in r²SCAN+rVV10", "program": "dft", "settings": {"hybrid": "B3LYP"}, "run_in": "B3LYP", "as_run": ["The DFT code calculated the crystal as relaxed in r²SCAN+rVV10, with no atom moved, in B3LYP, which has 20% exact exchange at every range, with parameters fitted to molecules."], "in_general": "Bands and any moments are made self-consistent in the hybrid from the ground state's magnetic order, with atoms held and without spin–orbit coupling. The less a crystal screens, the more exact exchange it needs. In our tests against 125 nonmagnetic solids' measured gaps, HSE06 was mostly nearer where PBE0 gave under 5 eV, which averaged 0.5 too wide. PBE0 was nearer above. Beyond 6.5 eV both fell short. The DFT code gives the levels and the moments, and our own scripts find the band edges among them.", "caveats": ["Spin–orbit coupling, which is left out, may narrow this gap. In our tests on 257 tellurides, pooled over methods from PBE and r²SCAN to hybrids and G₀W₀, it took 0.2 eV off the gap in the median, and up to 0.6."]}, "notes": ["The DFT code calculated the crystal as relaxed in r²SCAN+rVV10, with no atom moved, in B3LYP, which has 20% exact exchange at every range, with parameters fitted to molecules."], "structure": {"cell": {"a": 12.838, "b": 15.713, "c": 4.454}, "sites": [["In", "4g", 0.0257, 0.1852, 0], ["In", "4g", 0.1063, 0.4292, 0], ["In", "4g", 0.1456, 0.0375, 0], ["In", "4g", 0.1554, 0.7145, 0], ["Te", "4g", 0.3525, 0.4241, 0], ["Te", "4g", 0.3598, 0.0961, 0], ["Te", "4g", 0.3628, 0.7758, 0]], "relaxed_in": "r²SCAN+rVV10", "starting_structure": "a measured one from the Crystallography Open Database"}, "values": {"band_gap_by_B3LYP_in_eV": 0.83}, "notes_on_the_results": {"notes": ["Band gap (B3LYP): 0.83 eV, direct, at Γ. Spin–orbit coupling, which is left out, may narrow this gap. In our tests on 257 tellurides, pooled over methods from PBE and r²SCAN to hybrids and G₀W₀, it took 0.2 eV off the gap in the median, and up to 0.6. r²SCAN+rVV10's own gap is 0.33 eV, and direct."]}, "run_times": {"this_calculation": ["B3LYP single point (28 atoms, 10 k-points): 20 s on 32 vCPUs (AMD EPYC).", "B3LYP single point with band energies (28 atoms, 10 k-points, bands at 5 k-points): 54 s on 32 vCPUs (Intel Xeon).", "Together these used 39 vCPU-minutes."]}}